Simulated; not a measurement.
{"formula": "FePS3", "space_group": "C2/m", "property": "the optical frequencies, with the atoms that move in each", "method": {"name": "lattice dynamics at Γ, starting from the crystal as relaxed in optB86b-vdW", "program": "VASP 6.6.1", "run_in": "optB86b-vdW", "as_run": ["VASP calculated the vibrations at Γ from displacements in optB86b-vdW, for the relaxed crystal."], "in_general": "The harmonic frequencies at the zone centre of the primitive cell are calculated in the ground state's own method and magnetic order, for a metal or an insulator. They leave out the longitudinal shift, anharmonicity and the rest of the zone, so they can't show that a crystal is stable. Against 15 or more crystals' measurements, r²SCAN's and HSE06's highest frequency was typically 2 or 3% off, more if soft. Our DFT code gives the force constants, or VASP the forces on displaced atoms, from which our own scripts take them. The scripts impose the crystal's symmetry and the acoustic sum rule, and find the modes."}, "notes": ["VASP calculated the vibrations at Γ from displacements in optB86b-vdW, for the relaxed crystal."], "caution": "Some of these results are doubtful; see the notes after them.", "values": {"lowest_optical_vibration_at_Γ_in_cm⁻¹": -87, "highest_vibration_at_Γ_without_the_longitudinal_shift_in_cm⁻¹": 512}, "structure": {"cell": {"a": 5.758, "b": 9.953, "c": 6.223, "beta": 108.73}, "sites": [["Fe", "4g", 0, 0.1668, 0], ["P", "4i", 0.4346, 0, 0.817], ["S", "4i", 0.2169, 0, 0.2345], ["S", "8j", 0.2644, 0.3162, 0.2328]], "relaxed_in": "optB86b-vdW", "starting_structure": "a measured one from the Crystallography Open Database"}, "notes_on_the_results": {"notes": ["Optical vibrations at Γ in cm⁻¹, each with the element that has the largest share of its kinetic energy: 87i (71% S), 136 (71% Fe), 156 (54% Fe), 183 (81% S), 184 (79% S), 209 (87% S), 216 (92% S), 222 (67% S), 228 (61% S), 233 (75% S), 235 (70% S), 260 (60% S), 267 (93% S), 272 (67% S), 272 (72% S), 295 (52% Fe), 295 (54% S), 299 (96% S), 306 (50% S), 307 (46% S), 328 (90% S), 373 (71% S), 439 (60% P), 441 (59% P), 471 (55% P), 474 (55% P), 512 (90% P). In a polar crystal these are the transverse frequencies.", "An imaginary frequency means that in optB86b-vdW the crystal would distort along that vibration. Moving the atoms along the vibration at 87i cm⁻¹ would lower the space group to Cm.", "By site, the lowest vibration's kinetic energy is 45% S2, 26% S1 and 24% P.", "With an imaginary vibration, no element's frequency in step with its copies is given, nor the root mean square of all."], "on_the_method": {"caveats": ["An imaginary frequency means that in optB86b-vdW the crystal would distort along that vibration."]}}, "run_times": {"this_calculation": ["VASP, optB86b-vdW forces in one displaced cell for Γ phonons, 18 runs (10 atoms, 567 k-points): 3.6 to 12 min each on 16 vCPUs, summing to 2.1 h."]}}